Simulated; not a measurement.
{"formula": "Y2FeAl4Ge2", "space_group": "I4/mmm", "property": "surface energy and work function", "of": {"face": "(1 0 1)", "termination": "Al, with Ge at 0.40 Å beneath it as cut"}, "method": {"name": "r²SCAN on a slab", "program": "dft", "known_error": "In our r²SCAN tests on four faces of Fe and Ni, work functions were 0.25 to 1.0 eV too low, and Fe's mean surface energy matched measurement; other magnets' are untested."}, "notes": ["The slab was started in the crystal's magnetic order, and no other was tried at the face.", "The surface stress is rough: in our test on one face of a metal, it went from 0.8 to 1.9 N/m with the mesh and the thickness.", "The moments are sizes, for each element's outermost atoms, however deep those lie. Each is within a sphere whose radius is about 0.4 of its atom's shortest bond, so a change in that bond at the face changes the value by that alone.", "The slab is bare and stoichiometric. A learned potential (PET-OMat) chose its cut and starting positions, from which r²SCAN relaxed it. A reconstruction may have been missed, and no other thickness was tried.", "The remaining notes are on the crystal's structure and ground state.", "r²SCAN can give a metal moments that are too large, or that the real one lacks, and can choose the wrong order."], "structure": {"cell": {"a": 4.13, "c": 19.571}, "sites": [["Y", "4e", 0, 0, 0.1835], ["Fe", "2a", 0, 0, 0], ["Al", "8g", 0, 0.5, 0.0656], ["Ge", "4e", 0, 0, 0.3363]], "relaxed_in": "r²SCAN", "starting_structure": "a calculated one from the Materials Cloud three-dimensional crystals database, as copied in the data set Massive Atomic Diversity", "slab": {"atoms": 54, "thickness_A": 12.1, "surface_cell": {"a": 8.26, "b": 10.21, "gamma": 101.7}}}, "values": {"surface_energy_J_per_m2": 1.53, "work_function_eV": 4.02, "tensile_surface_stress_averaged_over_directions_N_per_m": 1.0, "outer_atoms_move_out_from_slab_middle_A": {"Al": -0.11}, "moment_within_spheres_of_topmost_atoms_μB": {"Fe": 1.88}, "their_moment_within_spheres_in_the_crystal_μB": {"Fe": 1.18}}, "ground_state": {"method": "r²SCAN", "program": "dft", "energy_above_hull_meV_per_atom": 0, "magnetic_order": "antiferromagnetic"}, "notes_on_the_results": {"notes": ["The cut breaks 12.1 Al–Al (2.57 to 2.92 Å), 9.7 Y–Ge (2.95 Å), 4.8 Al–Ge (2.82 Å), 4.8 Fe–Al (2.43 Å) and 4.8 Y–Al (3.10 Å) bonds per nm², for the two new faces together."]}, "run_times": {"this_property": ["The learned potential PET-OMat, first guess at the structure, which DFT may not use (18 atoms): 9 s on 4 vCPUs (Intel Xeon).", "The learned potential PET-OMat, screening and relaxations of candidate slabs, 4 runs: from 43 s (at most 96 atoms, 1 face) to 2.8 min (at most 96 atoms, 12 faces) on 16 vCPUs (AMD EPYC), summing to 5.3 min.", "r²SCAN relaxation in a fixed cell, 4 runs (spin-polarised, cell with vacuum): from 59 s (36 atoms, 49 k-points, 5 steps) to 2.2 min (54 atoms, 20 k-points, 5 steps) on 16 vCPUs (AMD EPYC), summing to 6.1 min.", "r²SCAN single point, 6 runs (spin-polarised): from 59 s (18 atoms, 700 k-points) to 2.4 min (54 atoms, 42 k-points, cell with vacuum) on 16 vCPUs (AMD EPYC), summing to 9.8 min.", "Together these used 5.7 vCPU-hours.", "These runs were for 3 cuts of its faces together."]}}